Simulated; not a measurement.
{"formula": "SmRhH6", "space_group": "R-3m", "property": "relaxed structure and formation energy", "method": {"name": "r²SCAN", "program": "our DFT code", "known_error": "On compounds of trivalent lanthanides with 4f in the core in our tests, it missed measured volumes by 1.5% and five formation enthalpies by 0.1 eV per atom on average. Its competing phases and elements may have used any of our builds. Put on one zero, their energies agreed within 0.13 meV per atom in nine of ten, but about one magnetic run in fifty ended in another state."}, "notes": ["A learned potential took the relaxation's first steps, and DFT finished it. No distortion of lower symmetry was looked for, except any that an order of spins or orbitals brings, so the crystal may be unstable against one.", "The hull is built from a list of measured and predicted phases of these elements, in the same method. Most of those were relaxed by a learned potential and then loosely by DFT, which in a few left the potential's cell as it was.", "The formation energy leaves out zero-point energy, which matters with so much hydrogen.", "The formation energy is relative to rhombohedral Sm, fcc Rh and H₂ molecules.", "Our list of phases has no other structure of this formula, so none was compared.", "Sm is calculated as trivalent, with its 4f electrons held in the core, so their moment and levels are left out. Its PAW file is pslibrary's, regenerated with an added f projector that was set by agreement with VASP.", "Holding 4f in the core leaves false steps in formation energy from one lanthanide to the next. The energy above the hull mostly cancels these steps. A frozen 4f shell overstates the lanthanides' contraction. In our r²SCAN tests against measured cells, insulators' volumes were typically 2% too large with Pr or Nd and 1 to 2% too small with Dy to Tm, against 0.5% too large with Y, La or Lu. Sm's empty 4f level may really lie below the conduction band, and narrow the gap.", "The gap in r²SCAN is typically 20 to 30% too narrow, by our tests."], "structure": {"cell": {"a": 4.505, "c": 11.689}, "sites": [["Sm", "3a", 0, 0, 0], ["Rh", "3b", 0, 0, 0.5], ["H", "18h", 0.1594, 0.8406, 0.2444]], "relaxed_in": "r²SCAN", "before_relaxation": {"source": "a calculated one from the Alexandria database", "space_group": "R-3m", "cell": {"a": 4.502, "c": 11.565}, "sites": [["Sm", "3a", 0, 0, 0], ["Rh", "3b", 0, 0, 0.5], ["H", "18h", 0.1561, 0.8439, 0.2449]]}}, "values": {"formation_energy_eV_per_atom": -0.481, "energy_above_hull_meV_per_atom": 0, "band_gap_eV": 1.62, "gap_is_direct": false, "least_direct_gap_eV": 2.55, "density_g_per_cm3": 6.29, "volume_Å3_per_atom": 8.56, "magnetic_order_without_4f_moments": "none", "dimensions_of_bonding": 3, "is_polar": false, "nearest_neighbours_Å": {"Rh–H": 1.63, "Sm–H": 2.48}, "neighbours": {"Sm": "12 H at 2.48 Å and 6 Rh at 3.25 Å", "Rh": "6 H at 1.63 Å and 6 Sm at 3.25 Å [RhH₆ octahedron]", "H": "1 Rh at 1.63 Å and 2 Sm at 2.48 Å"}, "lowest_mixture_of_other_formulas": [{"formula": "SmRhH4", "space_group": "Cmcm", "share_of_atoms": 0.75, "formation_energy_eV_per_atom": -0.599, "structure_is_from": "Alexandria"}, {"formula": "H2", "share_of_atoms": 0.25}], "energy_above_that_mixture_meV_per_atom": -33}, "notes_on_the_results": {"notes": ["Through its 12 H, Sm shares edges with 6 Sm and 6 Rh. Through its 6 H, Rh shares edges with 6 Sm.", "The relaxed crystal is itself among the listed phases, one from Alexandria.", "No moments survive from a start with parallel spins.", "The band gap is indirect, from Γ to the zone-boundary point k = (0, 0.5, 1). The least direct gap lies at Γ. Here k is in the reciprocal axes of the conventional cell."]}, "run_times": {"relaxation_and_ground_state": ["The learned potential PET-OMat, first guess at the structure, which DFT may not use (8 atoms): 12 s on 4 vCPUs (AMD EPYC).", "Our DFT code, r²SCAN single point, 2 runs (8 atoms): 5 s (8×8×8 k-mesh) and 6 s (5×5×5 k-mesh, spin-polarised) on 4 vCPUs (Intel Xeon).", "Our DFT code, r²SCAN relaxation (8 atoms, 5×5×5 k-mesh, 6 steps): 8 s on 4 vCPUs (Intel Xeon).", "Our DFT code, r²SCAN single point with band energies, 2 runs (8 atoms, 5×5×5 k-mesh): 5 s (bands at 101 k-points) and 5 s (bands at 19 k-points) on 4 vCPUs (Intel Xeon).", "Together these used 2.7 vCPU-minutes."]}}